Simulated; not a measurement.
{"formula": "Ta2Nb4Si3C3", "space_group": "C2/c", "property": "relaxed structure and formation energy", "method": {"name": "r²SCAN", "program": "dft", "known_error": "On alloys and other crystals with few anions or none in our tests, it missed measured formation enthalpies by 0.05 eV per atom and volumes by 1.5% on average. Its competing phases and elements may have used any of our builds. Put on one zero, their energies agreed within 0.13 meV per atom in nine of ten, but about one magnetic run in fifty ended in another state."}, "notes": ["A learned potential took the relaxation's first steps, and DFT finished it. No distortion of lower symmetry was looked for, except any that an order of spins or orbitals brings, so the crystal may be unstable against one.", "The values with spin–orbit coupling rest on a further run, with no atom moved. All the others leave it out.", "The hull is built from a list of measured and predicted phases of these elements, in the same method. Most of those were relaxed by a learned potential and then loosely by DFT, which in a few left the potential's cell as it was.", "In our tests the cohesive energies of 22 transition metals missed by 0.4 eV per atom on average, and a compound carries its elements' errors in proportion.", "The states at the Fermi level are averaged over about 0.1 eV.", "A label such as Nb1 counts that element's sites, in the structure's order.", "The formation energy is relative to bcc Ta, bcc Nb, diamond Si and graphite.", "Our list of phases has no other structure of this formula, so none was compared."], "structure": {"cell": {"a": 9.668, "b": 5.584, "c": 12.731, "beta": 104.66}, "sites": [["Ta", "8f", 0.0522, 0.0842, 0.9041], ["Nb", "8f", 0.1158, 0.4181, 0.0976], ["Nb", "8f", 0.2167, 0.4158, 0.4025], ["Si", "4e", 0, 0.5854, 0.25], ["Si", "8f", 0.1655, 0.0823, 0.2498], ["C", "4c", 0.25, 0.25, 0], ["C", "8f", 0.0821, 0.2464, 0.5]], "relaxed_in": "r²SCAN", "before_relaxation": {"source": "a calculated one from the Open Quantum Materials Database", "space_group": "C2/c", "cell": {"a": 9.678, "b": 5.588, "c": 12.844, "beta": 104.57}, "sites": [["Ta", "8f", 0.0522, 0.0843, 0.9044], ["Nb", "8f", 0.1159, 0.4181, 0.0976], ["Nb", "8f", 0.2166, 0.4158, 0.4024], ["Si", "4e", 0, 0.585, 0.25], ["Si", "8f", 0.1658, 0.0816, 0.2497], ["C", "4c", 0.25, 0.25, 0], ["C", "8f", 0.0819, 0.246, 0.5]]}}, "values": {"formation_energy_eV_per_atom": -0.6, "energy_above_hull_meV_per_atom": 83, "cohesive_energy_eV_per_atom": 7.14, "band_gap_eV": 0.0, "states_at_fermi_level_per_eV_per_atom": 0.29, "unenhanced_sommerfeld_coefficient_mJ_per_K2_per_mol_of_atoms": 0.69, "density_g_per_cm3": 8.53, "volume_Å3_per_atom": 13.85, "magnetic_order": "none", "formation_energy_with_spin_orbit_eV_per_atom": -0.599, "band_gap_with_spin_orbit_eV": 0.0, "states_at_fermi_level_with_spin_orbit_per_eV_per_atom": 0.3, "dimensions_of_bonding": 3, "is_polar": false, "nearest_neighbours_Å": {"Ta–C": 2.19, "Nb–C": 2.22, "Nb–Si": 2.64}, "neighbours": {"Ta": "3 C (2 at 2.19 and 1 at 2.20 Å), 3 Si at 2.65 Å, 1 Ta at 3.02 Å and 8 Nb (2 at 3.03, 4 at 3.22 and 2 at 3.24 Å)", "Nb1 and Nb2": "3 C at 2.22 to 2.23 Å, 3 Si at 2.64 to 2.65 Å, 4 Ta at 3.03 to 3.24 Å and 5 Nb at 3.03 to 3.24 Å", "Si1 and Si2": "4 Nb at 2.64 to 2.65 Å and 2 Ta at 2.65 Å", "C1": "2 Ta at 2.20 Å and 4 Nb at 2.22 Å [CTa₂Nb₄ octahedron, angles 86 to 94°]", "C2": "2 Ta at 2.19 Å and 4 Nb (3 at 2.22 and 1 at 2.23 Å) [CTa₂Nb₄ octahedron, angles 86 to 95°]"}, "shortest_distances_of_other_pairs_Å": {"Si–Si": 3.2}, "lowest_mixture_of_other_formulas": [{"formula": "Nb10Si6C", "space_group": "P-31m", "share_of_atoms": 0.567, "formation_energy_eV_per_atom": -0.747, "structure_is_by_analogy": true}, {"formula": "TaC", "space_group": "Fm-3m", "share_of_atoms": 0.333, "formation_energy_eV_per_atom": -0.688, "structure_is_from": "the Materials Project"}, {"formula": "SiC", "space_group": "P6_3mc", "share_of_atoms": 0.1, "formation_energy_eV_per_atom": -0.3, "structure_is_from": "the Materials Project"}], "energy_above_that_mixture_meV_per_atom": 83}, "notes_on_the_results": {"notes": ["Through its 3 C, Ta shares edges with 1 Ta and 2 Nb, and corners with 1 Ta (Ta–C–Ta 180°) and 8 Nb. Through its 3 C, each Nb shares edges with 1 Ta and 2 Nb, and corners with 4 Ta and 5 Nb (Nb–C–Nb 93 to 180°). That count leaves out Si.", "No lower state came from starting with parallel spins."]}, "run_times": {"relaxation_and_ground_state": ["The learned potential PET-MAD, first guess at the structure, which DFT may not use (24 atoms): 12 s on 4 vCPUs (AMD EPYC).", "r²SCAN single point (24 atoms, 32 k-points, spin-polarised): 43 s on 4 vCPUs (Intel Xeon).", "r²SCAN single point, 4 runs (24 atoms): from 15 s (120 k-points, light settings) to 33 s (288 k-points) on 16 vCPUs (Intel Xeon), summing to 94 s.", "r²SCAN relaxation, 2 runs (24 atoms): 12 s (144 k-points, 6 steps) and 46 s (288 k-points, 4 steps) on 16 vCPUs.", "r²SCAN single point with band energies (24 atoms, 144 k-points, bands at 219 k-points): 66 s on 16 vCPUs (Intel Xeon).", "r²SCAN single point with density of states (24 atoms, 64 k-points, 512-point k-mesh for the density of states): 28 s on 16 vCPUs (Intel Xeon).", "r²SCAN+SOC single point with density of states (24 atoms, 64 k-points, 512-point k-mesh for the density of states): 2.5 min on 16 vCPUs (Intel Xeon).", "Together these used 1.8 vCPU-hours."]}}